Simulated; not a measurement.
{"material": "amorphous SiO₂/largely crystalline HfO₂ with an oxide layer of 75% La and 25% Zr", "family": "dipole layers between amorphous silica and largely crystalline hafnia", "design": {"dopant": "La", "codopant": "Zr", "share": 25}, "added_cations_1e14_per_cm2": {"La": 5.44, "Zr": 1.81}, "method": "Learned potentials made this structure. NEP89 quenched the two films, and PET-MAD relaxed them, and then, with every mass set to 25 u, melted the middle of the stack at 5000 K, held it at 3200 K for 4.5 ps, cooled it to 1400 K in 9 ps and then to 100 K, and relaxed it. r²SCAN at 500 eV (PAW, Γ point, dipole correction) then relaxed it for up to 12 steps, towards 0.12 eV/Å. Atoms tagged 0 stayed where the potentials put them, and those tagged 2 moved as one body. The undoped stacks' and crystalline oxides' values were calculated beforehand in the DFT code, with the same PAW files. A threshold shift is the vacuum step of a blank, which is the same stack with a layer of HfO₂, less this stack's.", "check_against_measurements": "This method missed its check: for six elements, differences between mean shifts were 0.32 V off, where 0.25 was allowed and predicting no change gives 0.44. That supports a large change's direction, and not its size. The other quantities are unchecked. No measured shift was compared for Zr.", "limits": "There is no silicon channel, gate metal or fixed charge, and the layer was put at the interface by hand. The potentials have no explicit long-range electrostatics. PET-MAD's energies favour large dipoles more than r²SCAN's do, so it probably exaggerates differences between layers. The slab's free faces can set its gap. The melt's height is fixed by an assumed volume for each oxide, which the added thickness mostly repeats.", "note": "This is one small glass. Its step scatters from glass to glass by 0.6 to 1.2 V, depending on the layer, so only the mean of many is a prediction. A state's shares are as the DFT code divides it among the atoms, and another division would give other shares.", "zero_of_the_shifts": "The blank only adds HfO₂ to HfO₂, which should shift nothing, yet its vacuum step lies 0.26 ± 0.05 V from that of the stack with no layer, for an unknown cause. So the zero of these shifts is unsure by about that much, and those from the blank were mostly more negative than the measured ones.", "threshold_shift_of_all_cells_V": {"mean": -0.582, "standard_error": 0.071, "cells": 128, "mean_from_the_stack_with_no_layer": -0.317}, "r2SCAN": {"vacuum_step_hafnia_less_silica_eV": 0.211, "slab_gap_eV": 3.805, "highest_filled_state_shares": {"O": 0.95, "Si": 0.0, "Hf": 0.05, "Zr": 0.0, "La": 0.0}, "lowest_empty_state_shares": {"O": 0.61, "Si": 0.28, "Hf": 0.0, "Zr": 0.01, "La": 0.11}, "threshold_shift_V": -2.033, "largest_force_left_eV_per_angstrom": 0.536, "dopants": {"La": {"effective_coordination_number": 4.36, "oxygen_bond_angstrom": 2.379, "share_of_its_oxygens_on_Si": 0.38, "share_of_its_oxygens_on_Hf": 0.58}, "Zr": {"effective_coordination_number": 4.59, "oxygen_bond_angstrom": 2.063, "share_of_its_oxygens_on_Si": 0.56, "share_of_its_oxygens_on_Hf": 0.22}}, "Si_O_Si_bridges": 43, "oxygens_on_one_Si": 10, "O_O_bonds": 0}, "structure_from_the_learned_potentials": {"cell_angstrom": [10.5, 10.5, 29.0], "elements": "O O Si O O O O O O Si Si Si Si O O Si O Si O O O Si Si O O Si O O Si O O O O Si O Si Si O O Si O O O O O O O O Si O O O Si O O O O Si Si Si Si O Si Si O O O O O Si O O Hf O O Hf O Hf Hf O O O Hf Hf O O Hf O Hf O Hf O O O Hf O Hf O O O O O Hf O O O O O O O O O O O O O O O O Hf O O Hf Hf O O O Hf O O Hf Hf O O O Hf O O Hf Hf O Hf Hf Hf O Zr La O O O La O La O O La O O O La O Zr O La O", "tags": "110010010100100011101110111010101001111001101001011001010110000100111010212121212121211122222212111112212222111211112111111211222211222212212122111111111111111111111", "positions_angstrom": [[3.645, 4.746, 14.861], [4.298, 8.063, 9.772], [0.344, 5.976, 6.091], [9.718, 9.804, 5.279], [6.985, 3.288, 9.73], [4.152, 6.838, 7.778], [7.251, 0.693, 5.164], [8.696, 4.465, 11.329], [0.529, 8.757, 7.398], [6.819, 9.609, 11.368], [0.458, 9.596, 8.77], [3.5, 6.407, 6.351], [5.156, 7.279, 12.788], [6.832, 5.11, 6.641], [0.654, 3.058, 7.822], [5.507, 4.121, 6.509], [6.697, 10.147, 9.765], [9.672, 8.664, 11.236], [8.322, 5.657, 9.09], [6.113, 8.684, 7.783], [0.351, 5.042, 10.145], [5.441, 3.818, 9.635], [9.346, 5.623, 10.388], [4.323, 5.068, 5.894], [0.37, 9.131, 12.203], [1.249, 10.304, 12.989], [2.339, 4.29, 12.059], [5.189, 3.599, 8.017], [0.404, 2.148, 9.096], [5.562, 2.706, 5.637], [9.748, 7.403, 16.461], [8.28, 10.356, 7.367], [6.219, 0.251, 12.407], [6.818, 10.139, 8.05], [4.544, 0.043, 5.247], [1.809, 4.41, 10.557], [7.013, 1.6, 13.014], [3.911, 6.768, 11.837], [9.702, 9.185, 9.691], [5.759, 1.071, 5.801], [3.595, 9.379, 7.398], [5.342, 5.441, 9.994], [5.896, 2.628, 13.52], [9.48, 6.137, 7.02], [1.649, 2.741, 10.033], [8.721, 3.647, 7.371], [3.735, 7.748, 5.389], [1.82, 9.45, 9.623], [0.486, 8.895, 5.764], [9.487, 2.334, 9.817], [9.458, 7.048, 11.149], [1.92, 6.02, 6.568], [4.563, 8.34, 8.202], [8.343, 9.381, 11.821], [1.916, 9.595, 5.319], [5.601, 5.862, 13.466], [0.292, 7.362, 5.194], [4.054, 6.434, 10.251], [9.574, 0.793, 14.734], [8.717, 0.44, 5.895], [3.476, 9.358, 5.769], [0.119, 4.393, 5.612], [10.071, 3.192, 6.606], [8.277, 3.052, 10.646], [9.642, 1.796, 5.894], [0.574, 0.648, 8.394], [2.788, 5.499, 9.79], [2.299, 0.479, 11.966], [4.506, 2.957, 10.625], [8.234, 5.179, 7.508], [6.069, 8.225, 11.785], [5.866, 0.78, 7.397], [6.383, 5.678, 22.31], [4.581, 5.258, 18.125], [4.634, 6.792, 22.019], [6.299, 6.568, 18.531], [6.381, 4.305, 23.782], [4.628, 3.902, 19.657], [1.135, 3.015, 23.41], [9.872, 0.152, 20.128], [2.884, 4.306, 23.781], [6.424, 0.123, 20.057], [8.134, 8.265, 23.406], [2.893, 1.326, 18.422], [1.136, 9.52, 21.823], [2.925, 7.073, 16.362], [8.123, 3.897, 19.691], [9.86, 2.803, 19.817], [2.882, 5.678, 22.307], [2.883, 9.555, 23.782], [9.884, 0.432, 22.306], [9.884, 4.308, 23.782], [2.884, 1.865, 23.836], [6.384, 7.115, 23.835], [1.113, 9.222, 19.756], [1.135, 4.269, 21.826], [9.884, 6.625, 18.377], [9.887, 5.354, 20.133], [4.612, 2.492, 18.09], [6.18, 0.707, 16.282], [1.155, 5.276, 18.113], [8.132, 4.27, 21.827], [8.134, 3.014, 23.409], [6.389, 2.829, 19.813], [9.884, 1.867, 23.834], [2.883, 7.114, 23.832], [4.634, 1.543, 22.019], [9.884, 7.118, 23.834], [9.91, 1.613, 16.094], [1.119, 2.547, 18.066], [6.364, 8.07, 20.043], [8.132, 9.519, 21.822], [9.526, 9.722, 15.074], [9.852, 8.086, 19.878], [8.255, 10.339, 18.037], [2.789, 0.135, 20.161], [8.133, 6.794, 22.018], [2.862, 2.855, 19.874], [6.393, 5.334, 20.143], [6.261, 1.246, 18.238], [2.884, 8.097, 19.971], [8.19, 5.153, 18.079], [9.882, 1.32, 18.35], [6.383, 0.429, 22.309], [8.104, 2.467, 17.984], [4.516, 10.471, 18.24], [9.883, 9.558, 23.775], [1.135, 8.265, 23.406], [4.633, 9.516, 21.825], [1.135, 1.546, 22.019], [8.103, 9.204, 19.748], [1.114, 3.982, 19.672], [4.635, 4.267, 21.824], [6.384, 1.865, 23.835], [6.384, 9.556, 23.781], [4.634, 8.262, 23.408], [2.871, 5.375, 20.151], [8.133, 1.546, 22.018], [2.883, 0.429, 22.31], [2.907, 6.633, 18.488], [1.133, 6.795, 22.017], [4.632, 9.18, 19.75], [9.883, 5.68, 22.31], [4.635, 3.014, 23.408], [1.034, 10.421, 18.097], [4.583, 6.446, 15.452], [3.233, 0.648, 10.108], [7.962, 2.016, 11.797], [6.362, 6.586, 16.366], [10.115, 4.263, 15.455], [4.266, 0.549, 14.933], [1.168, 7.776, 18.254], [7.798, 8.712, 16.182], [8.101, 1.347, 14.217], [3.195, 2.367, 13.931], [1.627, 3.314, 15.736], [4.773, 8.12, 14.147], [2.088, 9.695, 14.213], [7.989, 7.724, 18.254], [8.222, 3.776, 15.996], [2.752, 1.255, 16.374], [4.083, 3.835, 13.105], [0.211, 0.972, 13.564], [1.108, 8.741, 16.108], [4.677, 7.766, 18.234]]}, "structure_after_r2SCAN": {"cell_angstrom": [10.5, 10.5, 29.0], "elements": "O O Si O O O O O O Si Si Si Si O O Si O Si O O O Si Si O O Si O O Si O O O O Si O Si Si O O Si O O O O O O O O Si O O O Si O O O O Si Si Si Si O Si Si O O O O O Si O O Hf O O Hf O Hf Hf O O O Hf Hf O O Hf O Hf O Hf O O O Hf O Hf O O O O O Hf O O O O O O O O O O O O O O O O Hf O O Hf Hf O O O Hf O O Hf Hf O O O Hf O O Hf Hf O Hf Hf Hf O Zr La O O O La O La O O La O O O La O Zr O La O", "tags": "110010010100100011101110111010101001111001101001011001010110000100111010212121212121211122222212111112212222111211112111111211222211222212212122111111111111111111111", "positions_angstrom": [[3.476, 4.021, 14.646], [4.298, 8.042, 9.759], [0.344, 5.976, 6.091], [9.718, 9.804, 5.279], [6.906, 3.207, 9.765], [4.152, 6.838, 7.778], [7.251, 0.693, 5.164], [8.636, 4.267, 11.333], [0.529, 8.757, 7.398], [6.618, 9.464, 11.303], [0.458, 9.596, 8.77], [3.5, 6.407, 6.351], [4.881, 7.085, 12.745], [6.832, 5.11, 6.641], [0.654, 3.058, 7.822], [5.507, 4.121, 6.509], [6.603, 10.083, 9.732], [9.43, 8.465, 11.108], [8.22, 5.554, 9.082], [6.113, 8.684, 7.783], [0.257, 5.018, 10.143], [5.406, 3.824, 9.621], [9.21, 5.458, 10.389], [4.323, 5.068, 5.894], [0.113, 8.621, 12.168], [0.817, 9.811, 13.024], [2.264, 4.234, 12.012], [5.189, 3.599, 8.017], [0.398, 2.115, 9.078], [5.562, 2.706, 5.637], [8.968, 6.479, 16.036], [8.28, 10.356, 7.367], [5.937, 0.173, 12.199], [6.818, 10.139, 8.05], [4.544, 0.043, 5.247], [1.726, 4.39, 10.523], [6.833, 1.441, 12.81], [3.631, 6.822, 11.733], [9.667, 9.069, 9.616], [5.759, 1.071, 5.801], [3.595, 9.379, 7.398], [5.253, 5.438, 9.996], [6.095, 2.794, 13.262], [9.48, 6.137, 7.02], [1.588, 2.718, 10.054], [8.721, 3.647, 7.371], [3.735, 7.748, 5.389], [1.8, 9.504, 9.66], [0.486, 8.895, 5.764], [9.44, 2.278, 9.724], [9.092, 6.891, 11.086], [1.92, 6.02, 6.568], [4.563, 8.34, 8.202], [8.155, 9.273, 11.691], [1.916, 9.595, 5.319], [5.19, 5.557, 13.233], [0.292, 7.362, 5.194], [3.934, 6.423, 10.185], [9.036, 0.209, 14.597], [8.717, 0.44, 5.895], [3.476, 9.358, 5.769], [0.119, 4.393, 5.612], [10.071, 3.192, 6.606], [8.221, 2.87, 10.621], [9.642, 1.796, 5.894], [0.574, 0.648, 8.394], [2.693, 5.459, 9.703], [1.89, 0.094, 12.173], [4.439, 2.988, 10.596], [8.234, 5.179, 7.508], [5.907, 8.095, 11.893], [5.866, 0.78, 7.397], [5.673, 4.838, 21.87], [3.898, 4.504, 17.73], [3.924, 5.951, 21.579], [5.633, 5.795, 18.146], [5.671, 3.465, 23.342], [3.978, 3.094, 19.237], [0.425, 2.174, 22.97], [9.205, -0.664, 19.705], [2.175, 3.465, 23.341], [5.681, -0.675, 19.582], [7.424, 7.424, 22.966], [2.214, 0.601, 17.947], [0.426, 8.68, 21.384], [2.109, 6.105, 15.914], [7.416, 3.095, 19.279], [9.138, 2.015, 19.434], [2.172, 4.838, 21.868], [2.173, 8.715, 23.342], [9.174, -0.409, 21.866], [9.174, 3.468, 23.343], [2.174, 1.024, 23.397], [5.674, 6.274, 23.395], [0.427, 8.456, 19.296], [0.425, 3.429, 21.386], [9.104, 5.881, 17.999], [9.226, 4.562, 19.692], [4.026, 1.726, 17.668], [5.643, -0.243, 15.905], [0.494, 4.426, 17.632], [7.422, 3.429, 21.388], [7.424, 2.174, 22.97], [5.719, 2.003, 19.476], [9.174, 1.026, 23.394], [2.173, 6.274, 23.393], [3.924, 0.703, 21.58], [9.174, 6.277, 23.394], [9.462, 0.95, 15.929], [0.442, 1.793, 17.77], [5.596, 7.285, 19.581], [7.422, 8.679, 21.382], [8.824, 9.121, 14.824], [9.129, 7.314, 19.474], [7.583, 9.639, 17.676], [2.117, -0.678, 19.707], [7.423, 5.954, 21.579], [2.229, 2.051, 19.441], [5.68, 4.521, 19.724], [5.655, 0.5, 17.841], [2.231, 7.293, 19.454], [7.464, 4.465, 17.755], [9.198, 0.579, 17.962], [5.673, -0.412, 21.87], [7.362, 1.766, 17.535], [3.759, 9.702, 17.687], [9.173, 8.717, 23.336], [0.425, 7.424, 22.966], [3.923, 8.676, 21.385], [0.425, 0.706, 21.579], [7.4, 8.442, 19.326], [0.432, 3.196, 19.286], [3.925, 3.427, 21.384], [5.674, 1.024, 23.396], [5.674, 8.715, 23.341], [3.924, 7.422, 22.969], [2.13, 4.572, 19.71], [7.423, 0.705, 21.579], [2.173, -0.411, 21.87], [2.193, 5.808, 18.045], [0.423, 5.954, 21.578], [3.902, 8.432, 19.234], [9.173, 4.84, 21.87], [3.925, 2.173, 22.968], [0.392, 9.649, 17.642], [4.023, 5.832, 15.266], [3.224, 0.645, 10.644], [7.94, 1.701, 11.662], [5.858, 5.657, 16.011], [9.367, 3.638, 14.892], [3.656, -0.076, 14.67], [0.427, 6.956, 17.846], [6.952, 8.125, 15.755], [7.651, 0.954, 14.117], [3.692, 1.662, 12.942], [0.854, 2.959, 15.643], [4.522, 7.777, 14.188], [1.592, 9.119, 14.252], [7.275, 7.033, 17.833], [7.39, 3.477, 15.513], [2.143, 0.968, 15.908], [4.078, 3.517, 12.807], [-0.31, 0.411, 13.469], [0.297, 7.723, 15.648], [4.02, 6.989, 17.552]]}, "run_times": ["melt and quench of 2 cells with the learned potential PET-MAD, 64 runs (165 atoms): 2,070 to 5,464 s each on 4 vCPUs (AMD EPYC, Intel Xeon).", "r²SCAN relaxation, 128 runs (165 atoms): 116 to 907 s each on 16 vCPUs (AMD EPYC, Intel Xeon).", "HSE06 single point, 4 runs (165 atoms): 551 to 879 s each on 16 vCPUs (AMD EPYC, Intel Xeon)."]}